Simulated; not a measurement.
{"formula": "HoNiSb", "space_group": "F-43m", "property": "relaxed structure and ground state", "method": {"name": "PBE0", "program": "our DFT code", "in_general": "The crystal is relaxed with density functional theory in our DFT code, a plane-wave PAW code, using PBE0, a hybrid functional with a quarter of exact exchange, with spin. DFT starts from a learned potential's guess (PET-MAD or PET-OMat) where that lies near the starting structure, and from the starting structure too where the guess goes far. A few collinear magnetic orders are tried wherever a moment survives, and the relaxation keeps the starting symmetry unless such an order lowers it. All this is at 0 K, for perfectly ordered crystals, without zero-point energy, spin–orbit coupling, a Hubbard U or long-range dispersion forces. Here r²SCAN relaxes each crystal first and searches its magnetic orders. PBE0 then relaxes it again on a coarser k-mesh, and its energy is corrected to the usual mesh by the change that r²SCAN shows between the two. In HSE06, where we tested it, that leaves an error of about 2 meV per atom in an insulator, and up to 20 in a metal. Where both functionals give a crystal no moments and a gap of over 0.15 eV, and r²SCAN shows that the coarser mesh displaces its structure, that is corrected in the same way.", "caveats": ["Elemental Ni's magnetic order and energy are in doubt, since its d orbitals have several states. In our tests in HSE06, a ferromagnet of lower symmetry lay 0.05 eV per atom below the cubic one that was compared.", "Holding 4f in the core can leave false steps in formation energy against La and Lu, which keep it in the valence. We haven't measured them in PBE0. A frozen 4f shell overstates the lanthanides' contraction. In our r²SCAN tests against measured cells, insulators' volumes were typically 2% too large with Pr or Nd and 1 to 2% too small with Dy to Tm, against 0.5% too large with Y, La or Lu.", "Our PAW files hold the 4f electrons of Ho in the core, as those of a trivalent ion, so its 4f moments and levels are left out unless a method treats that shell by name."]}, "notes": ["Ho is calculated as trivalent, with its 4f electrons held in the core, so their moment and levels are left out. Its PAW file is pslibrary's, regenerated by Quantum ESPRESSO 7.5's atomic code with an added f projector that was set by agreement with VASP.", "Holding 4f in the core can leave false steps in formation energy against La and Lu, which keep it in the valence. We haven't measured them in PBE0. A frozen 4f shell overstates the lanthanides' contraction. In our r²SCAN tests against measured cells, insulators' volumes were typically 2% too large with Pr or Nd and 1 to 2% too small with Dy to Tm, against 0.5% too large with Y, La or Lu.", "Elemental Ni's magnetic order and energy are in doubt, since its d orbitals have several states. In our tests in HSE06, a ferromagnet of lower symmetry lay 0.05 eV per atom below the cubic one that was compared."], "values": {"volume_Å3_per_atom": 20.66, "density_g_per_cm3": 9.25, "band_gap_eV": 1.03, "least_direct_gap_eV": 2.1, "magnetic_order_without_4f_moments": "none"}, "structure": {"cell": {"a": 6.282}, "sites": [["Ho", "4a", 0, 0, 0], ["Ni", "4c", 0.25, 0.25, 0.25], ["Sb", "4b", 0.5, 0.5, 0.5]], "relaxed_in": "PBE0", "starting_structure": "a measured one from the Crystallography Open Database", "before_relaxation": {"space_group": "F-43m", "cell": {"a": 6.29}, "sites": [["Ho", "4a", 0, 0, 0], ["Ni", "4c", 0.25, 0.25, 0.25], ["Sb", "4b", 0.5, 0.5, 0.5]]}}, "measured": ["Measured at an unlisted temperature: a = 6.290 Å (Proc. Rare Earth Res. Conf., 11th 2, 642, 1974; COD 1537832). The relaxed volume is 0.4% smaller."], "notes_on_the_results": {"notes": ["Relaxed HoNiSb: space group F-43m, 3 atoms in the primitive cell, 20.66 Å³ per atom, 9.25 g/cm³", "Neighbours: Ho has 4 Ni at 2.72 Å and 6 Sb at 3.14 Å. Ni has 4 Ho at 2.72 Å and 4 Sb at 2.72 Å. Sb has 4 Ni at 2.72 Å and 6 Ho at 3.14 Å.", "Formation energy: −1.111 eV per atom, from hcp Ho (space group P6_3/mmc, with weak ferrimagnetic 5d moments in PBE0), fcc Ni (space group Fm-3m, antiferromagnetic in the lowest state that our search found in PBE0, unlike the real metal) and rhombohedral Sb (space group R-3m).", "Magnetism: no moments. Ho's 4f moment is left out, since its 4f electrons are held in the core. No lower state with moments came from a search in r²SCAN, or from a start with high spins in PBE0.", "r²SCAN had relaxed the crystal to 20.70 Å³ per atom.", "Band gap (PBE0): 1.03 eV, indirect, from Γ to X. The least direct gap is 2.10 eV, at a point near k = (0.17, 0.06, 0). On this structure r²SCAN's gap is 0.40 eV, and its least direct gap is 1.33 eV. Here k is in the reciprocal axes of the conventional cell."]}, "run_times": {"this_calculation": ["The learned potential PET-OMat, first guess at the structure, which DFT may not use (3 atoms): 7 s on 4 vCPUs (Intel Xeon).", "Our DFT code, r²SCAN single point, 5 runs (3 atoms): from 4 s (5×5×5 k-mesh) to 9 s (5×5×5 k-mesh, spin-polarised) on 4 vCPUs, summing to 32 s.", "Our DFT code, r²SCAN relaxation (3 atoms, 7×7×7 k-mesh, 4 steps): 8 s on 4 vCPUs (AMD EPYC).", "Our DFT code, PBE0 single point, 4 runs (3 atoms): from 7 s (6×6×6 k-mesh) to 25 s (5×5×5 k-mesh, spin-polarised) on 16 vCPUs (AMD EPYC), summing to 59 s.", "Our DFT code, PBE0 relaxation (3 atoms, 5×5×5 k-mesh, 4 steps): 39 s on 16 vCPUs (Intel Xeon).", "Our DFT code, r²SCAN single point with band energies, 3 runs (3 atoms, 7×7×7 k-mesh): from 5 s (bands at 11 k-points) to 7 s (bands at 72 k-points) on 4 vCPUs (Intel Xeon), summing to 18 s.", "Our DFT code, PBE0 single point with band energies (3 atoms, 6×6×6 k-mesh, bands at 1 k-point): 11 s on 16 vCPUs (AMD EPYC).", "Together these used 33 vCPU-minutes."]}}